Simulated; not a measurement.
{"title": "Selective deposition: binding and first reactions of Hf(NEtMe)₄ [tetrakis(ethylmethylamido)hafnium] on chlorinated monoclinic HfO₂(-111), with 2.3 terminal Cl and 6.9 bridging Cl per nm²", "notation": "A star marks what is bound to the surface. NEtMe is ethylmethylamido.", "series": [{"series": "Selective deposition: Hf(NEtMe)₄ [tetrakis(ethylmethylamido)hafnium] on each surface", "what_changes": "the surface"}, {"series": "Selective deposition: each precursor on chlorinated monoclinic HfO₂(-111), with 2.3 terminal Cl and 6.9 bridging Cl per nm²", "what_changes": "the precursor"}], "method": {"slab": "The slab was cut from the bulk crystal, with 3 trilayers, of which the lowest is held. Some of the top layer's O were each exchanged for two Cl, at places that were sought with the learned potential PET-MAD and ranked in r²SCAN+rVV10. Its back has the same ending, which is held too. For this record DFT relaxed all but the 42 held atoms of the slab's 120 (Hf₃₆O₆₀Cl₂₄), in a periodic cell of 11.87 by 12.09 Å at 114° (1.31 nm²) that is 35 Å high.", "dft": "Plane-wave PAW DFT, with a cutoff of 540 eV (around which the plane waves fade out), the Γ point alone, Gaussian smearing of 0.01 eV and a dipole correction. Each gas is one molecule in a box, at the same cutoff. Structures were converged on r²SCAN+rVV10's own forces, to 0.03 eV/Å unless a doubt says otherwise, by our optimiser, in which a learned potential only chooses the next point. Each energy is then a single point with a search for lower electronic states, magnetic ones included. The values in HSE06-D3(BJ), optB88-vdW and rev-vdW-DF2 are such single points on r²SCAN+rVV10's structures, and not those methods' own minima or saddles. ωB97M-V was run only where r²SCAN+rVV10 gives the slab a gap of over 1.2 eV in all the states concerned.", "search_for_poses": "Poses of the whole molecule were proposed by the learned potential PET-MAD-S 1.6.0 and another learned potential, from 240 starts and by brief heating. DFT relaxed 7 of the lowest. The bound state is the lowest that stayed whole, of those and of the reactions' own starts, and a lower one may exist.", "search_for_reactions": "The sorts of reaction were chosen by rule, from the molecule's groups and the face's sites. Each was searched with the potential PET-MAD (PET-MAD-S 1.6, learned from r²SCAN without spin), with D3(BJ) added, from many docked starts at a few sites of each kind and from the lowest poses, by climbing from half-made bonds and by driving them. A second search with a learned potential proposed further paths. DFT followed the likeliest paths of the likeliest sorts, going by their tops and by how firmly their products are held. A product is its own path's, and a lower one may lie at another site. A saddle has a negative curvature in DFT, and was followed down on both sides. No barrier was searched for between the gas, the bound state and a path's own start. A lower path, or another reaction altogether, may exist.", "warnings": "The optimiser's points go through the program's interface for dynamics, which can warn of a trajectory's energy whenever the search jumps to an unrelated structure. A real change of electronic state at a given structure shows against its single point, and is then listed as a doubt.", "states": "All of these are r²SCAN+rVV10's, unless a key names another method. An atom's number is its place in the cell, and a bonded neighbour is any atom within about 1.3 times the sum of the covalent radii, which at a saddle can be a mere contact. Energies count from the surface before the step, with any arriving gas far away. An imaginary wavenumber is from DFT's curvature along a direction that the optimiser's model gave, so its size is a lower limit. A slab's gap and edges are those of the whole thin slab at its k-points, surface states and underside included, so they aren't the material's own. Where a molecule has no bound empty level, its LUMO is a state of its box. The dipole is the whole cell's, and is positive where its positive end is on top. Lists of vibrations hold the other atoms still, and so can give a smaller imaginary one. Positions are those of the molecule and the atoms that hold it, with the vacuum along +z."}, "known_errors": ["This method's transition states missed our check against measurements: r²SCAN+rVV10 put 18 of 19, mostly of small molecules on silicon and metals, lower against the gas than experiments do, and was off by 0.38 eV on average (76% of their mean size, or 3.7 decades in a rate at 250 °C), and rev-vdW-DF2 by 0.30 eV (59%). A second check judged r²SCAN+rVV10's mean errors by pass marks that we fixed beforehand. Its measurements are mostly of small molecules, and its desorptions mostly of weakly bound ones, near 200 K. The 55 free-energy barriers to desorption from metals were 22% off, mostly too high, which passes, but is no better than guessing one value for all (rev-vdW-DF2 was 30% off, mostly too low, and misses). Without Au and Ag r²SCAN+rVV10's error is 32%, which would miss. The 31 on bare oxides and graphite were 18% off, which passes (rev-vdW-DF2 was 29% off, and misses). The 20 prefactors of desorption were 1.5 decades off, mostly too high, which only just passes, but is no better than guessing one value for all. The 16 free-energy barriers to a first reaction on metals were 26% off, mostly too low, which misses (rev-vdW-DF2 was 26% off, mostly too low, and misses). The 14 free-energy barriers to a layer's decomposition on metals were 51% off, mostly too high, which misses, and is no better than guessing one value for all (rev-vdW-DF2 was 50% off, and misses). The worst was four times too high, in a perfect layer that left its fragments no free site, and 3 more layers gave no value. The 10 chances that a precursor reacts at a collision were 4.2 decades off, too high in 8, which misses, and is no better than guessing one value for all (rev-vdW-DF2 was 4.0 decades off, too high in 8, and misses). About half of those references are our estimates from the dose that saturates a face, whereas the calculation is for its best site. The 12 chances that H₂ or CH₄ reacts at a collision with a metal were 1.6 decades off, too high in 12, which passes (rev-vdW-DF2 was 1.0 decades off, too high in 10, and passes). The 43 full layers' densities were 27% off, which misses. On metals the outcome was right for 42 of 43 molecules that react on heating, and 18 of 27 that leave whole, which misses. Another 5 of its slowest cases hadn't ended. No rate was checked for a precursor of Mo, Ru or Hf, on a native oxide, or for any precursor on a layer.", "In r²SCAN+rVV10, 39 bound states moved by 0.02 eV on average (1% of the binding), and by 0.2 eV at most. The tops of 34 fastest reactions moved by 0.11 eV (11% of the barrier): four were lower by 0.1 to 0.5 eV, and three were higher, the worst by 0.8 and 1.2 eV. Once a slower reaction's top fell by 0.5 eV, which made it the fastest. Both searches share their potentials and their rules for sites, so they can miss the same path.", "Outside the rates, energies are electronic ones, extrapolated to no smearing, with no zero-point, thermal or entropy terms and no spin–orbit coupling. They hold for this slab and coverage, and the slab's size wasn't varied for this case.", "The face is one ideal slab, without steps, defects or impurities other than any that its description names, and it carries one such molecule in each cell.", "These are calculated steps on ideal slabs, and no forecast of whether or where a film grows, even where the methods agree. A rule that we built on such steps called 22 of 50 published cases of selective deposition rightly (44%), where always saying “no selectivity” gets 25."], "doubts": ["Its Cl are crowded, as close as about 3 Å, so taking one off also releases strain."], "binding": {"value": {"quantity": "adsorption energy, which is negative where it binds. With its sign turned it's the barrier to desorption, if none lies in the way of adsorption", "eV": {"r²SCAN+rVV10": -0.82, "HSE06-D3(BJ)": -1.01, "optB88-vdW": -1.05, "rev-vdW-DF2": -0.72}, "agreement": "The slab's 4 methods with dispersion agree on the sign, and span 0.33 eV, or 40% of r²SCAN+rVV10's value."}, "relaxed_poses_above_the_lowest_in_r²SCAN+rVV10_eV": "0.00, 0.01, 0.01, 0.04, 0.05, 0.06, 0.06. These are the relaxations' own energies, before any search for a lower magnetic state.", "held_by": "no bond or hydrogen bond, going by distances", "shortest_distances_Å": {"its H to the face's Cl": 2.73}, "states": {"the surface alone": {"bonded_neighbours_Å": {"Hf107": "O80 2.01, O97 2.02, O104 2.02, O84 2.18, Cl116 2.56, Cl114 2.56, Cl109 2.68", "Cl109": "Hf94 2.50, Hf107 2.68, Hf101 2.73"}, "bader_charges_e": {"Hf107": 2.63, "Cl109": -0.67}, "gap_eV": {"r²SCAN+rVV10": 3.65, "HSE06-D3(BJ)": 4.64}, "band_edges_from_the_vacuum_eV": {"r²SCAN+rVV10": {"highest_filled": -7.85, "lowest_empty": -4.2}, "HSE06-D3(BJ)": {"highest_filled": -8.45, "lowest_empty": -3.81}}, "dipole_e_Å": -0.02}, "the free molecule": {"bonded_neighbours_Å": {"Hf121": "N136 2.03, N124 2.04, N160 2.05, N148 2.05", "H166": "C159 1.10"}, "bader_charges_e": {"Hf121": 2.41, "H166": -0.03}, "homo_lumo_gap_eV": {"r²SCAN+rVV10": 4.32, "HSE06-D3(BJ)": 4.78}}, "the bound molecule": {"bonded_neighbours_Å": {"Hf107": "O80 2.01, O97 2.02, O104 2.02, O84 2.18, Cl114 2.56, Cl116 2.57, Cl109 2.68", "Cl109": "Hf94 2.49, Hf107 2.68, Hf101 2.72", "Hf121": "N136 2.03, N148 2.03, N124 2.04, N160 2.06", "H166": "C159 1.10"}, "bader_charges_e": {"Hf107": 2.63, "Cl109": -0.67, "Hf121": 2.4, "H166": -0.06, "sum over the atoms from the gas": 0.04}, "gap_eV": {"r²SCAN+rVV10": 0.67, "HSE06-D3(BJ)": 1.59}, "dipole_e_Å": 0.09}}, "vibrations": {"method": "r²SCAN+rVV10, harmonic, with imaginary wavenumbers written as negative", "moving_atoms": "C12H32HfN4", "zero_point_energy_less_the_reactants_eV": 0.02, "wavenumbers_per_cm": [3106, 3104, 3095, 3094, 3094, 3093, 3088, 3086, 3050, 3041, 3030, 3027, 3023, 3021, 3013, 3013, 3000, 2999, 2980, 2969, 2967, 2964, 2934, 2928, 2924, 2922, 2921, 2918, 2910, 2908, 2903, 2903, 1510, 1507, 1506, 1502, 1500, 1499, 1494, 1493, 1486, 1481, 1480, 1479, 1478, 1476, 1471, 1467, 1465, 1459, 1450, 1449, 1446, 1443, 1442, 1437, 1402, 1398, 1386, 1382, 1379, 1375, 1373, 1360, 1338, 1322, 1296, 1293, 1258, 1251, 1237, 1228, 1174, 1173, 1160, 1157, 1143, 1142, 1127, 1122, 1106, 1103, 1100, 1099, 1090, 1086, 1067, 1067, 1034, 1030, 1001, 990, 902, 894, 892, 885, 810, 804, 796, 786, 576, 556, 515, 510, 435, 432, 425, 397, 340, 321, 305, 294, 288, 277, 273, 268, 254, 241, 234, 228, 218, 214, 196, 179, 163, 161, 152, 141, 133, 122, 115, 104, 96, 89, 83, 78, 73, 67, 47, 38, 33, 29, 26, 22, 17, 12, 2]}, "positions_Å": "O80 6.14 6.58 13.65; O84 3.24 7.26 13.75; Hf94 8.39 9.38 14.57; O97 4.11 5.30 14.82; Hf101 5.16 10.72 14.99; O104 4.12 8.98 15.12; Hf107 4.91 7.12 15.15; Cl109 6.65 8.84 16.26; Cl114 6.59 5.85 16.61; Cl116 2.95 6.93 16.79; Hf121 5.50 10.47 21.19; C122 7.49 12.23 23.59; C123 8.02 12.30 22.17; N124 7.17 11.64 21.21; C125 7.67 11.82 19.86; H126 6.50 12.69 23.65; H127 7.39 11.19 23.92; H128 8.16 12.75 24.27; H129 9.04 11.88 22.13; H130 8.13 13.36 21.88; H131 7.02 11.32 19.12; H132 7.73 12.88 19.58; H133 8.68 11.39 19.73; C134 4.27 10.71 25.24; C135 3.92 10.12 23.88; N136 5.06 9.79 23.05; C137 5.86 8.70 23.59; H138 4.86 11.62 25.13; H139 4.84 10.01 25.86; H140 3.36 10.96 25.79; H141 3.30 9.22 24.03; H142 3.30 10.84 23.33; H143 6.35 8.95 24.53; H144 6.64 8.41 22.88; H145 5.24 7.80 23.77; C146 4.61 13.73 20.11; C147 3.44 12.78 20.17; N148 3.82 11.45 20.59; C149 2.69 10.53 20.54; H150 5.34 13.40 19.36; H151 5.12 13.79 21.07; H152 4.28 14.73 19.83; H153 2.67 13.17 20.85; H154 2.96 12.73 19.18; H155 2.96 9.55 20.94; H156 2.32 10.38 19.51; H157 1.85 10.90 21.15; C158 4.65 6.66 20.12; C159 4.98 7.96 19.38; N160 5.94 8.81 20.05; C161 7.29 8.27 20.01; H162 3.92 6.06 19.56; H163 4.24 6.88 21.11; H164 5.54 6.04 20.25; H165 4.05 8.52 19.22; H166 5.35 7.70 18.38; H167 7.62 8.08 18.98; H168 7.39 7.33 20.57; H169 7.99 8.98 20.45"}, "reactions": [{"sort": "a swap of its NEtMe for the face's Cl", "equation": "Cl* + Hf(NEtMe)₄ → NEtMe* + HfCl(NEtMe)₃", "reacting_bonds": {"where_the_path's_search_began": "in place of a Cl atom bonded to one Hf", "bonds_to_form": ["Hf121–Cl119", "N136–Hf102"], "bonds_to_break": ["Hf121–N136"], "bonds_free_to_break_or_stay": ["Cl119–Hf102"]}, "outcome": "Two saddles were found on the path. The product has a lower form, which DFT relaxed from another start, and the way to it wasn't calculated.", "values": [{"quantity": "barrier, from the bound molecule to the highest saddle", "eV": {"r²SCAN+rVV10": 1.59, "HSE06-D3(BJ)": 1.64, "optB88-vdW": 1.45, "rev-vdW-DF2": 1.54}, "agreement": "The slab's 4 methods with dispersion span 0.19 eV, or 12% of r²SCAN+rVV10's value."}, {"quantity": "energy of the highest saddle, from the reactants apart", "eV": {"r²SCAN+rVV10": 0.77, "HSE06-D3(BJ)": 0.64, "optB88-vdW": 0.4, "rev-vdW-DF2": 0.81}, "agreement": "The slab's 4 methods with dispersion agree on the sign, and span 0.41 eV, or 53% of r²SCAN+rVV10's value."}, {"quantity": "reaction energy with all the products on the surface, from the reactants apart", "eV": {"r²SCAN+rVV10": -0.73, "HSE06-D3(BJ)": -0.96, "optB88-vdW": -1.04, "rev-vdW-DF2": -0.68}, "agreement": "The slab's 4 methods with dispersion agree on the sign, and span 0.36 eV, or 49% of r²SCAN+rVV10's value."}, {"quantity": "reaction energy with the by-product in the gas, from the reactants apart", "eV": {"r²SCAN+rVV10": 0.02, "HSE06-D3(BJ)": 0.04, "optB88-vdW": -0.01, "rev-vdW-DF2": 0.04}, "agreement": "The slab's 4 methods with dispersion lie on both sides of zero, and span 0.05 eV."}, {"quantity": "the same, with the product in its settled form", "eV": {"r²SCAN+rVV10": -0.1, "HSE06-D3(BJ)": -0.06, "optB88-vdW": -0.11, "rev-vdW-DF2": -0.06}, "agreement": "The slab's 4 methods with dispersion agree on the sign, and span 0.05 eV, about a value near zero."}, {"quantity": "desorption energy of the by-product, which includes the surface's relaxation afterwards, with no barrier searched for", "eV": {"r²SCAN+rVV10": 0.74, "HSE06-D3(BJ)": 0.99, "optB88-vdW": 1.03, "rev-vdW-DF2": 0.72}, "agreement": "The slab's 4 methods with dispersion agree on the sign, and span 0.31 eV, or 42% of r²SCAN+rVV10's value."}], "notes": ["Where two minima follow each other on the path, the saddle between them wasn't located. They can differ in conformation or in bonding."], "states": [{"state": "the path's start", "is": "a minimum", "energy_eV": -0.69, "lengths_Å": {"Hf121–Cl119": 3.32, "N136–Hf102": 5.03, "Hf121–N136": 2.05, "Cl119–Hf102": 2.43}, "bonded_neighbours_Å": {"Hf102": "O99 1.98, O105 2.03, O92 2.06, O78 2.15, O85 2.31, Cl119 2.43, Cl110 2.71", "Cl119": "Hf102 2.43", "Hf121": "N148 2.04, N124 2.04, N136 2.05, N160 2.06", "N136": "C137 1.45, C135 1.45, Hf121 2.05"}, "bader_charges_e": {"Hf102": 2.66, "Cl119": -0.68, "Hf121": 2.41, "N136": -1.26, "sum over the atoms from the gas": 0.07}, "gap_eV": {"r²SCAN+rVV10": 0.31, "HSE06-D3(BJ)": 1.15}, "dipole_e_Å": 0.09}, {"state": "saddle 1", "is": "a saddle", "energy_eV": 0.75, "lengths_Å": {"Hf121–Cl119": 2.85, "N136–Hf102": 3.09, "Hf121–N136": 2.19, "Cl119–Hf102": 2.45}, "angles_deg": {"N136–Hf121–Cl119": 67, "Hf102–Cl119–Hf121": 110, "Hf121–N136–Hf102": 110, "Cl119–Hf102–N136": 60}, "imaginary_wavenumber_per_cm": 64, "bonded_neighbours_Å": {"Hf102": "O99 1.99, O105 2.01, O92 2.07, Cl119 2.45, Cl110 2.66, Cl113 3.06", "Cl119": "Hf102 2.45, Hf121 2.85", "Hf121": "N160 2.04, N148 2.04, N124 2.05, N136 2.19, C135 2.82, C149 2.86, Cl119 2.85", "N136": "C137 1.46, C135 1.49, Hf121 2.19"}, "bader_charges_e": {"Hf102": 2.64, "Cl119": -0.69, "Hf121": 2.4, "N136": -1.21}, "gap_eV": {"r²SCAN+rVV10": 1.38, "HSE06-D3(BJ)": 2.32}, "dipole_e_Å": 0.66, "other_bonds_since_the_reactants": "O78–Hf102 and O85–Hf102 parted"}, {"state": "intermediate 1", "is": "a minimum", "energy_eV": 0.46, "lengths_Å": {"Hf121–Cl119": 2.7, "N136–Hf102": 2.35, "Hf121–N136": 2.31, "Cl119–Hf102": 2.51}, "other_bonds_since_the_reactants": "Hf102–Cl113 formed, and O78–Hf102 and O85–Hf102 parted"}, {"state": "intermediate 2", "is": "a minimum", "energy_eV": 0.41, "lengths_Å": {"Hf121–Cl119": 2.7, "N136–Hf102": 2.31, "Hf121–N136": 2.33, "Cl119–Hf102": 2.56}, "other_bonds_since_the_reactants": "O78–Hf102 and O85–Hf102 parted"}, {"state": "saddle 2", "is": "a saddle", "energy_eV": 0.77, "lengths_Å": {"Hf121–Cl119": 2.55, "N136–Hf102": 2.14, "Hf121–N136": 3.14, "Cl119–Hf102": 2.74}, "angles_deg": {"N136–Hf121–Cl119": 61, "Hf102–Cl119–Hf121": 107, "Hf121–N136–Hf102": 106, "Cl119–Hf102–N136": 73}, "imaginary_wavenumber_per_cm": 39, "bonded_neighbours_Å": {"Hf102": "O99 2.06, O105 2.09, O92 2.10, N136 2.14, Cl110 2.67, Cl119 2.74, Cl113 3.03", "Cl119": "Hf121 2.55, Hf102 2.74", "Hf121": "N148 2.00, N160 2.01, N124 2.02, Cl119 2.55", "N136": "C137 1.46, C135 1.49, Hf102 2.14"}, "bader_charges_e": {"Hf102": 2.63, "Cl119": -0.73, "Hf121": 2.37, "N136": -1.25}, "gap_eV": {"r²SCAN+rVV10": 2.28, "HSE06-D3(BJ)": 3.25}, "dipole_e_Å": 1.19, "other_bonds_since_the_reactants": "O78–Hf102 and O85–Hf102 parted"}, {"state": "the path's end", "is": "a minimum", "energy_eV": -0.73, "lengths_Å": {"Hf121–Cl119": 2.41, "N136–Hf102": 2.07, "Hf121–N136": 5.93, "Cl119–Hf102": 5.96}, "bonded_neighbours_Å": {"Hf102": "O99 1.99, O105 2.03, O92 2.12, O85 2.36, O78 2.40, N136 2.07, Cl110 2.73", "Cl119": "Hf121 2.41", "Hf121": "N148 2.00, N124 2.01, N160 2.01, Cl119 2.41", "N136": "C137 1.46, C135 1.47, Hf102 2.07"}, "bader_charges_e": {"Hf102": 2.62, "Cl119": -0.72, "Hf121": 2.37, "N136": -1.24}, "gap_eV": {"r²SCAN+rVV10": 1.83, "HSE06-D3(BJ)": 2.8}, "dipole_e_Å": 0.68}, {"state": "the surface after the step", "is": "a minimum", "lengths_Å": {"N136–Hf102": 2.08}, "bonded_neighbours_Å": {"Hf102": "O99 1.99, O105 2.03, O92 2.12, O85 2.35, O78 2.38, N136 2.08, Cl110 2.72", "N136": "C137 1.46, C135 1.47, Hf102 2.08"}, "bader_charges_e": {"Hf102": 2.62, "N136": -1.24}, "gap_eV": {"r²SCAN+rVV10": 2.09, "HSE06-D3(BJ)": 3.0}, "band_edges_from_the_vacuum_eV": {"r²SCAN+rVV10": {"highest_filled": -5.78, "lowest_empty": -3.69}, "HSE06-D3(BJ)": {"highest_filled": -6.32, "lowest_empty": -3.32}}, "dipole_e_Å": 0.36}, {"state": "the leaving gas", "is": "a molecule of HfC₉H₂₄N₃Cl", "lengths_Å": {"Hf121–Cl119": 2.4}, "bonded_neighbours_Å": {"Cl119": "Hf121 2.40", "Hf121": "N160 2.01, N124 2.02, N148 2.03, Cl119 2.40, C161 2.83"}, "bader_charges_e": {"Cl119": -0.72, "Hf121": 2.38}, "homo_lumo_gap_eV": {"r²SCAN+rVV10": 4.6, "HSE06-D3(BJ)": 5.27}}, {"state": "the settled product", "bonded_neighbours_Å": {"Hf102": "O99 2.00, O105 2.05, O92 2.06, O78 2.40, O85 2.43, N136 2.03, Cl110 2.75, C137 2.86", "N136": "C137 1.45, C135 1.45, Hf102 2.03"}, "bader_charges_e": {"Hf102": 2.62, "N136": -1.25}, "gap_eV": {"r²SCAN+rVV10": 2.05, "HSE06-D3(BJ)": 2.98}, "dipole_e_Å": 0.35}], "vibrations_at_its_top": {"method": "r²SCAN+rVV10, harmonic, with imaginary wavenumbers written as negative", "moving_atoms": "C12H32ClHfN4", "zero_point_energy_less_the_reactants_eV": 0.14, "wavenumbers_per_cm": [3169, 3141, 3124, 3105, 3104, 3102, 3101, 3101, 3099, 3094, 3092, 3090, 3059, 3047, 3038, 3033, 3029, 3020, 3018, 3005, 3001, 2995, 2989, 2983, 2978, 2966, 2962, 2957, 2954, 2943, 2933, 2922, 1523, 1510, 1506, 1504, 1501, 1498, 1497, 1495, 1488, 1487, 1486, 1484, 1480, 1478, 1477, 1473, 1470, 1467, 1467, 1460, 1444, 1443, 1437, 1434, 1397, 1389, 1385, 1382, 1377, 1374, 1373, 1371, 1346, 1346, 1339, 1328, 1234, 1228, 1227, 1204, 1170, 1157, 1150, 1133, 1131, 1128, 1119, 1119, 1099, 1094, 1093, 1090, 1070, 1068, 1068, 1049, 1010, 998, 994, 986, 895, 886, 879, 826, 795, 793, 790, 789, 583, 578, 566, 542, 445, 442, 429, 399, 378, 330, 323, 314, 310, 303, 291, 285, 281, 278, 272, 263, 241, 234, 231, 214, 209, 204, 200, 190, 186, 178, 157, 153, 149, 141, 132, 117, 111, 108, 98, 91, 82, 76, 72, 60, 55, 50, 44, 27, 17, -38]}, "positions_Å": {"saddle 2": "O92 0.84 7.36 14.85; O99 -1.56 8.82 15.27; Hf102 -0.80 7.12 16.15; O105 -1.98 5.57 15.40; Cl110 0.61 4.86 16.29; Cl113 0.95 9.54 16.70; Cl119 -3.00 7.56 17.71; Hf121 -2.19 8.71 19.83; C122 -1.62 5.50 22.49; C123 -2.37 6.76 22.07; N124 -1.54 7.84 21.53; C125 -0.54 8.32 22.46; H126 -1.09 5.05 21.65; H127 -0.90 5.70 23.28; H128 -2.33 4.76 22.87; H129 -2.92 7.14 22.95; H130 -3.13 6.50 21.33; H131 -0.09 9.24 22.09; H132 -0.98 8.53 23.45; H133 0.27 7.59 22.62; C134 0.11 4.69 19.38; C135 -0.81 5.75 18.77; N136 -0.17 6.95 18.19; C137 0.94 7.36 19.04; H138 0.56 5.05 20.31; H139 0.93 4.39 18.73; H140 -0.48 3.80 19.62; H141 -1.45 5.27 18.02; H142 -1.53 6.04 19.56; H143 1.72 6.60 19.09; H144 0.60 7.52 20.08; H145 1.41 8.26 18.68; C146 -6.19 8.51 19.48; C147 -5.09 9.56 19.58; N148 -4.02 9.19 20.50; C149 -4.44 9.30 21.89; H150 -6.67 8.34 20.45; H151 -5.79 7.56 19.13; H152 -6.97 8.84 18.79; H153 -4.66 9.73 18.58; H154 -5.52 10.53 19.88; H155 -3.58 9.21 22.56; H156 -5.18 8.54 22.17; H157 -4.90 10.28 22.06; C158 -2.13 12.41 21.26; C159 -2.12 11.79 19.88; N160 -1.35 10.54 19.81; C161 0.08 10.79 19.84; H162 -2.74 13.32 21.26; H163 -1.13 12.69 21.60; H164 -2.56 11.72 21.99; H165 -1.71 12.50 19.15; H166 -3.14 11.59 19.57; H167 0.39 11.28 20.77; H168 0.39 11.44 19.01; H169 0.65 9.86 19.77", "the surface after the step": "O78 -1.12 6.49 12.90; O85 -3.22 7.37 14.19; O92 0.86 7.43 14.59; O99 -1.55 9.00 15.09; Hf102 -1.13 7.05 15.22; O105 -2.18 5.32 15.22; Cl110 0.42 5.06 16.22; C134 -0.91 5.71 19.25; C135 -1.87 6.02 18.10; N136 -1.50 7.17 17.26; C137 -1.39 8.31 18.15; H138 -0.98 6.44 20.06; H139 0.13 5.68 18.91; H140 -1.16 4.73 19.66; H141 -1.98 5.14 17.49; H142 -2.87 6.21 18.53; H143 -0.54 8.22 18.83; H144 -2.30 8.42 18.76; H145 -1.26 9.23 17.60"}}], "rates": {"about": "Rates are by transition-state theory, from each named method's energies on r²SCAN+rVV10's structures, with a value for each temperature. The spread is the range of the methods' logarithms. rev-vdW-DF2 and optB88-vdW are close kin, so their agreement shows little. Gases are ideal, with their translation, rigid rotation, symmetry number and spin. Calculated vibrations are r²SCAN+rVV10's harmonic ones, of the whole molecule and of the surface's light atoms that it engages. A small imaginary one counts as real, and any under 50 cm⁻¹ is raised to that. Every site is taken to cover 0.2 nm², to match the calculated one, to ignore its neighbours and to trap each molecule that strikes it while it's empty. Desorption follows from that by detailed balance. “At once” marks a constant over kT/h, about 10¹³ s⁻¹, where this theory fails and no spread is given. A reaction's rate is how fast an unreacted site is converted for good, if that were its only reaction. A product can fall back until its by-product leaves, or until a further step uses it up, which is assumed to take a second. Only the time that a site spends unreacted is counted, so a rate can exceed that step's. The rate includes the wait for a molecule, so it can't exceed the collisions, and methods that all reach that limit may still differ on the barrier. Tunnelling, other conformers and a weakly bound molecule's free gliding are left out, so the spread isn't the whole error. These are single steps on an ideal face, and not rates of growth.", "celsius": [150, 250, 350, 450], "gas_pressure_Pa": 10, "log10_collisions_with_a_site_per_second": [4.1, 4.1, 4.0, 4.0], "the_whole_molecule": {"vibrations": "calculated", "entropy_of_adsorption_J_per_mol_K_at_250_C_and_1_bar": -217, "desorption": {"log10_prefactor_per_second_at_250_C": 19.2, "arrhenius_activation_energy_eV_at_250_C": {"r²SCAN+rVV10": 0.71, "optB88-vdW": 0.94, "HSE06-D3(BJ)": 0.9}, "log10_rate_constant_per_second": {"r²SCAN+rVV10": [10.7, 12.3, "at once", "at once"], "rev-vdW-DF2": [11.8, "at once", "at once", "at once"], "optB88-vdW": [7.9, 10.1, 11.5, 12.6], "HSE06-D3(BJ)": [8.4, 10.5, 11.9, 12.9], "spread": [3.9, null, null, null]}}, "log10_share_of_sites_taken_if_it_did_not_react": {"r²SCAN+rVV10": [-6.5, -8.2, -9.4, -10.2], "rev-vdW-DF2": [-7.7, -9.2, -10.2, -10.8], "optB88-vdW": [-3.8, -6.0, -7.5, -8.6], "HSE06-D3(BJ)": [-4.3, -6.4, -7.9, -8.9], "spread": [3.9, 3.2, 2.7, 2.2]}}, "reactions": [{"equation": "Cl* + Hf(NEtMe)₄ → NEtMe* + HfCl(NEtMe)₃", "vibrations": "calculated", "over_its_transition_state_from_the_bound_molecule": {"log10_prefactor_per_second_at_250_C": 9.6, "arrhenius_activation_energy_eV_at_250_C": {"r²SCAN+rVV10": 1.66, "rev-vdW-DF2": 1.61, "optB88-vdW": 1.52, "HSE06-D3(BJ)": 1.71}, "log10_rate_constant_per_second": {"r²SCAN+rVV10": [-10.3, -6.5, -3.9, -2.0], "rev-vdW-DF2": [-9.6, -5.9, -3.4, -1.6], "optB88-vdW": [-8.6, -5.1, -2.7, -1.0], "HSE06-D3(BJ)": [-10.9, -7.0, -4.3, -2.4], "spread": [2.3, 1.9, 1.6, 1.4]}}, "log10_reverse_rate_constant_per_second": {"r²SCAN+rVV10": [-8.1, -4.6, -2.3, -0.6], "rev-vdW-DF2": [-8.0, -4.5, -2.2, -0.5], "optB88-vdW": [-7.3, -4.0, -1.8, -0.2], "HSE06-D3(BJ)": [-9.2, -5.5, -3.0, -1.2], "spread": [1.9, 1.5, 1.2, 1.0]}, "desorption_of_its_by_product": {"log10_prefactor_per_second_at_250_C": 17.4, "arrhenius_activation_energy_eV_at_250_C": {"r²SCAN+rVV10": 0.63, "rev-vdW-DF2": 0.61, "optB88-vdW": 0.92, "HSE06-D3(BJ)": 0.88}, "log10_rate_constant_per_second": {"r²SCAN+rVV10": [9.9, 11.3, 12.3, 12.9], "rev-vdW-DF2": [10.2, 11.6, 12.5, 13.1], "optB88-vdW": [6.5, 8.6, 10.0, 11.0], "HSE06-D3(BJ)": [6.9, 8.9, 10.3, 11.2], "spread": [3.7, 3.0, 2.5, 2.1]}}, "log10_chance_that_a_colliding_molecule_reacts_before_it_leaves": {"r²SCAN+rVV10": [-20.9, -18.8, -17.3, -16.2], "rev-vdW-DF2": [-21.4, -19.2, -17.6, -16.5], "optB88-vdW": [-16.5, -15.2, -14.3, -13.6], "HSE06-D3(BJ)": [-19.3, -17.5, -16.2, -15.2], "spread": [4.9, 4.0, 3.3, 2.9]}, "log10_rate_per_site_per_second": {"r²SCAN+rVV10": [-16.8, -14.7, -13.3, -12.2], "rev-vdW-DF2": [-17.3, -15.1, -13.6, -12.5], "optB88-vdW": [-12.4, -11.1, -10.3, -9.6], "HSE06-D3(BJ)": [-15.2, -13.4, -12.2, -11.3], "spread": [4.9, 4.0, 3.3, 2.9]}}]}, "run_times": ["placing of the adsorbate's starts, by geometry alone: 11 s on 4 vCPUs (Intel Xeon).", "relaxations with a learned potential, and not DFT, 2 runs (169 atoms): 2 to 70 s each on one shared H100.", "anneals by molecular dynamics, and relaxations with a learned potential, and not DFT, 2 runs (131 to 169 atoms): 46 to 49 s each on one shared H100.", "search for poses with the learned potential PET-MAD-S 1.6.0 and D3 (169 atoms): 3,287 s on 16 vCPUs (AMD EPYC).", "r²SCAN+rVV10 relaxation, with the learned potential PET-MAD choosing the steps, 13 runs (120 to 169 atoms): 56 to 849 s each on 16 vCPUs (AMD EPYC, Intel Xeon).", "r²SCAN+rVV10 single point, with a search for lower electronic states, 13 runs (120 to 169 atoms): 146 to 692 s each on 16 vCPUs (AMD EPYC, Intel Xeon).", "r²SCAN+rVV10 relaxation of a molecule in the DFT code, with the learned potential PET-MAD choosing the steps, 2 runs (38 to 49 atoms): 53 to 66 s each on 16 vCPUs (AMD EPYC, Intel Xeon).", "r²SCAN+rVV10 single point of a molecule in the DFT code, with a search for lower electronic states, 2 runs (38 to 49 atoms): 85 to 94 s each on 16 vCPUs (AMD EPYC).", "search for the step's paths with the learned potential PET-MAD and D3(BJ) (169 atoms): 9,070 s on 16 vCPUs (AMD EPYC).", "first guesses at the step's saddles with the learned potential PET-MAD and D3(BJ) (169 atoms): 1,393 s on 16 vCPUs (AMD EPYC).", "searches for saddles and their ends with a learned potential, and not DFT, 3 runs (169 atoms): 33 to 381 s each on one shared H100.", "turning groups about their bonds, with no energies: 3 s on 4 vCPUs (Intel Xeon).", "checks of the proposed structures with the learned potential PET-MAD and D3(BJ) (169 atoms): 5,167 s on 8 vCPUs (AMD EPYC).", "r²SCAN+rVV10 search for saddles and their ends in the DFT code, with the learned potential PET-MAD choosing the steps (169 atoms): 4,283 s on 32 vCPUs (Intel Xeon).", "rev-vdW-DF2 single point of a molecule in the DFT code, with a search for lower electronic states, 2 runs (38 to 49 atoms): 31 to 43 s each on 16 vCPUs (AMD EPYC).", "optB88-vdW single point of a molecule in the DFT code, with a search for lower electronic states, 2 runs (38 to 49 atoms): 30 to 137 s each on 16 vCPUs (AMD EPYC, Intel Xeon).", "HSE06-D3(BJ) single point of a molecule in the DFT code, with a search for lower electronic states (49 atoms): 14 s on one H200.", "HSE06-D3(BJ) single point of a molecule in the DFT code, with a search for lower electronic states (38 atoms): 101 s on 16 vCPUs (AMD EPYC).", "rev-vdW-DF2 single point, with a search for lower electronic states, 3 runs (120 to 169 atoms): 166 to 376 s each on 16 vCPUs (Intel Xeon).", "optB88-vdW single point, with a search for lower electronic states, 3 runs (120 to 169 atoms): 108 to 388 s each on 16 vCPUs (AMD EPYC, Intel Xeon).", "HSE06-D3(BJ) single point, with a search for lower electronic states, 3 runs (120 to 169 atoms): 578 to 2,630 s each on 16 vCPUs (AMD EPYC, Intel Xeon).", "rev-vdW-DF2 single points on 5 structures in the DFT code, with a search for lower electronic states (169 atoms): 697 s on 16 vCPUs (AMD EPYC).", "optB88-vdW single points on 5 structures in the DFT code, with a search for lower electronic states (169 atoms): 1,955 s on 16 vCPUs (Intel Xeon).", "HSE06-D3(BJ) single points on 5 structures in the DFT code, with a search for lower electronic states (169 atoms): 4,218 s on 16 vCPUs (AMD EPYC).", "r²SCAN+rVV10 force constants by finite differences in the DFT code, 17 runs (38 to 169 atoms): 158 to 4,850 s each on 16 vCPUs (AMD EPYC, Intel Xeon).", "ωB97M-V single point, with a search for lower electronic states (131 atoms): 2,245 s on 16 vCPUs (AMD EPYC)."]}